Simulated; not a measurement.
{"material": "amorphous In₈₇W₁₃ oxide", "nominal_atomic_percent": {"In": 32.28, "O": 62.89, "W": 4.82}, "how_its_cells_were_made": "The learned potential PET-MAD-S 1.6 cooled 6 melts of about 99 atoms (starting temperature 3200 to 3600 K) at 70 to 240 K/ps, with its pressure corrected to DFT's, to 45% of their starting temperature, and then to 300 K in a few ps. VASP, in r²SCAN+rVV10 without spin, then relaxed each glass's atoms and volume at 0 K. Springs kept the hot anions from pairing. So fast a quench leaves more disorder than a real glass has, and the composition may really crystallise or unmix.", "cell": "Number 4 of 5. One cell's values scatter about the glass's.", "atoms_in_the_cell": {"In": 32, "O": 60, "W": 4}, "structure": {"method": "A learned potential's quench, last relaxed in r²SCAN+rVV10 by our DFT code.", "cubic_cell_side_angstrom": 10.838, "positions_angstrom": {"In": [[1.78, 7.65, 7.59], [2.98, 3.31, 4.82], [4.71, 9.93, 7.64], [3.49, 1.28, 2.19], [5.0, 6.44, 6.55], [9.2, 2.53, 5.65], [0.38, 0.76, 2.73], [0.19, 4.39, 2.53], [0.03, 4.65, 7.95], [5.17, 9.13, 2.25], [0.5, 6.1, 5.08], [8.6, 3.29, 0.16], [4.18, 7.46, 9.9], [8.06, 0.4, 3.04], [3.86, 6.07, 3.49], [6.26, 2.72, 8.0], [9.47, 8.18, 2.43], [5.65, 0.92, 5.22], [6.98, 8.42, 5.1], [6.4, 0.81, 0.24], [3.29, 4.46, 8.26], [6.37, 3.09, 2.94], [1.68, 1.6, 7.36], [9.66, 6.38, 10.46], [9.47, 7.86, 7.56], [2.63, 10.25, 10.36], [7.13, 8.55, 10.51], [8.26, 5.46, 4.91], [1.27, 2.37, 10.71], [6.59, 6.13, 1.83], [7.66, 5.38, 7.96], [10.3, 10.0, 5.53]], "O": [[9.12, 4.58, 9.28], [0.26, 8.05, 6.15], [0.32, 6.91, 3.04], [4.41, 10.61, 0.68], [10.04, 4.39, 4.42], [3.57, 6.6, 8.1], [5.27, 2.2, 1.36], [4.66, 2.29, 3.96], [7.38, 4.82, 3.2], [1.75, 0.49, 1.11], [5.46, 7.55, 0.72], [7.7, 3.68, 6.63], [1.3, 10.77, 6.19], [0.97, 9.78, 3.87], [6.5, 4.37, 0.34], [10.8, 7.97, 0.74], [0.14, 6.89, 8.84], [3.91, 5.36, 10.39], [3.0, 3.12, 0.96], [2.79, 8.38, 5.44], [3.22, 2.91, 6.84], [7.04, 6.51, 6.23], [9.62, 4.89, 1.08], [10.07, 1.73, 9.9], [0.06, 2.55, 1.62], [2.08, 1.56, 3.83], [5.86, 0.84, 7.29], [8.54, 9.27, 6.32], [2.88, 7.66, 2.64], [3.71, 10.22, 3.38], [8.19, 7.28, 1.0], [2.88, 9.22, 8.51], [3.74, 0.14, 5.95], [1.6, 5.59, 1.0], [5.5, 8.94, 9.27], [4.68, 2.89, 9.61], [1.61, 5.58, 6.77], [2.12, 1.09, 9.27], [1.91, 4.84, 3.79], [4.79, 4.79, 2.13], [1.51, 3.88, 9.22], [7.88, 10.38, 9.76], [10.29, 10.05, 8.51], [6.94, 9.95, 1.4], [7.83, 1.95, 1.62], [4.28, 5.08, 5.21], [2.46, 8.16, 0.11], [7.42, 2.02, 9.63], [0.09, 2.84, 6.83], [5.29, 8.5, 6.3], [9.82, 0.91, 4.43], [8.73, 1.12, 7.29], [8.12, 7.23, 9.08], [9.65, 10.21, 2.25], [9.54, 5.84, 6.68], [5.63, 7.4, 3.44], [7.37, 1.95, 4.45], [5.57, 4.78, 7.98], [8.55, 7.44, 4.08], [6.47, 10.2, 4.04]], "W": [[1.52, 7.26, 1.47], [9.15, 0.52, 8.9], [4.62, 3.88, 0.32], [2.56, 10.01, 4.83]]}}, "density": {"method": "The volume that VASP's r²SCAN+rVV10 gave after the learned potential's quench.", "known_error": "It was 4% from the measured density (root mean square) in 45 oxide glasses and dense films.", "g_per_cm3": 7.0}, "thermal_conductivity": {"method": "Calculated by the harmonic theory of Allen and Feldman, in r²SCAN+rVV10 without spin, by our plane-wave PAW DFT code. That relaxed the cell's atoms again at its volume, to 0.003 eV/Å, and found its force constants by perturbation theory, at 500 eV and Γ. They were interpolated to 4×4×4 wavevectors, with the long-ranged forces of the Born charges. A mode's diffusivity sums its couplings to the others by the heat flux, and we gave that sum's delta function a Gaussian's standard deviation of 1 meV, which is four spacings of the lower half of the modes. The modes have Bose–Einstein statistics, and the structure is frozen at every temperature. Anharmonicity, the long free paths of sound waves, any electrons' heat and a film's interfaces are left out.", "known_error": "It usually reads low, and it failed its check on films. For about 55 bulk oxide glasses at room temperature, it gave a median 0.8 of the measured value, and 0.65 to 1.1 for eight in ten. About a quarter of those were measured as diffusivities, which we multiplied by our own heat capacities. For 19 oxide and nitride films the median was 0.8 too, but that range was 0.5 to 1.6, and it predicted the changes between one laboratory's films no better than assuming none. In–Zn and In–Ga–Zn oxides read 0.45 to 0.75, and no oxide of Hf or Zr could be checked. Other temperatures are nearly unchecked, and the cold values can be much lower still, as Si₃N₄'s was at 100 K.", "at_300_k_w_per_m_k": 0.752, "along_x_y_and_z_at_300_k_w_per_m_k": [0.734, 0.774, 0.75], "by_temperature_w_per_m_k": {"100 K": 0.427, "150 K": 0.559, "200 K": 0.649, "250 K": 0.711, "300 K": 0.752, "400 K": 0.803, "500 K": 0.829, "600 K": 0.845}}, "dielectric_response": {"method": "Perturbation theory in r²SCAN+rVV10 by our DFT code, on a shifted 2×2×2 mesh, with the ions' part from the harmonic modes at Γ. One soft mode can dominate that part in a cell.", "known_error": "These weren't themselves checked against measurements. In 356 oxide cells both constants were a median 2% above those of a method in VASP, whose static constant erred by about 25% against measured oxides. That one was 1.6 to 1.8 times too high for five of nine films with much La or Zr, and only 0.4 to 0.6 of the four highest measured constants, those of Nb₂O₅, SrTa₂O₆, LaLuO₃ and a bismuth borate.", "electronic_dielectric_constant": 4.46, "static_dielectric_constant": 17.9, "mean_born_charges_e": {"In": 3.34, "O": -2.15, "W": 5.62}}, "notes_on_the_results": {"remarks": ["1 of the 6 melts showed Bragg peaks at first, and ended amorphous only when cooled again, faster.", "One melt gave no relaxation. The relaxation stalled."]}, "run_times": ["r²SCAN+rVV10 relaxation, perturbation theory with a field and Allen–Feldman sums in our DFT code (96 atoms): 593 s on 16 vCPUs (AMD EPYC)."]}